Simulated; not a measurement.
{"defect": "interstitial O", "place": "0.5 Å into the Si from interface 2, the lower (001) face of Si under HfO₂", "stack": "HfO₂ on Si(001)", "series": ["interstitial O in a stack of HfO₂ on Si(001), by its depth at interface 2, the lower (001) face of Si under HfO₂"], "model": "The clean cell has 237 atoms and is 10.9 × 10.9 Å in the plane. It repeats 17 Å of Si and 14 Å of amorphous HfO₂, with no vacuum. The cell is a periodic stack of 17 Å of Si(001), at its own r²SCAN lattice in the plane, and 14 Å of amorphous HfO₂, of about 10.0 g/cm³. The channel's two faces have 24 Si–O and 4 Si–H bonds, and 2 Si–Si between their own atoms. The film has just enough oxygen to close every shell. The learned potentials NEP89 and PET-MAD melted the film and cooled it over about 160 ps, with restraints that kept the faces' chosen bonds, the layers and a small dipole, and kept it from crystallising. It was chosen from several such quenches for a clean gap and a weak field in the channel, in r²SCAN. r²SCAN made and undid 24 defects in it, to let it settle, and relaxed its atoms and its period. A real interface has many local structures, and this is only one model.", "method": "Plane-wave PAW DFT in our DFT code, with waves that fade out about a cutoff of 510 eV and end at 561, the one k-point (¼, ¼, ¼) and 0.01 eV of Gaussian smearing. The meta-GGA r²SCAN and the screened hybrid HSE06 each relaxed all the atoms, at a fixed lattice. The learned potential PET-MAD, which knows no charge, relaxed 76 starts near this site and proposed 18 forms. Rough neutral single points, and then the relaxed states' orbitals, suggested which charges could be stable with the Fermi level between about -1.6 and 2.7 eV on HSE06's scale below. No charge past ±4 was tried, nor past ±2 in a cell that differs from the clean one only by an O atom or an added H. r²SCAN relaxed the likeliest forms, and some that were built by rule, with the charge +2, +1, 0, −1 or −2. In each charge that it held, it also relaxed any new form among the lowest two that another learned potential found from those forms and 32 or more distortions. That search had two rounds, whose starts and forms are counted together, repeats included. The second had more and other distortions, and handed up to twice as many forms to r²SCAN. HSE06 relaxed the lowest of them and further starts, with the charge +1 or 0. Each charge's lowest state was then solved again, in every functional, with a free spin and a search for lower electronic states. A charge counts only if it stays at the defect. Its periodic images are removed by this study's own solution of Komsa and Pasquarello's model, with a Gaussian charge and a fitted dipole between layers of calculated permittivity, lined up at the far atoms. As a check, HSE06 relaxed each state again in a cell of twice the area, without that search. A layer's band edges are calculated apart, in the same functional on a k-mesh, and lined up by the potential at its inner atoms. They are the bulk material's, and lack a thin layer's confinement, though a monolayer's are those of the lone sheet. A crystal's have r²SCAN's shift from spin–orbit coupling, which nothing else has, and a glass's lie in the tails of its bands. No energy has vibrations or temperature.", "known_errors": "Against 10 measured levels of dangling bonds at Si and SiC under SiO₂, HSE06 was 0.58 eV off on average (28% of the gap). That failed our check, as it did no better between like cases than predicting no change. On Si its +1/0 levels were on average 0.31 eV too low (28%), and its 0/−1 levels 0.13 eV too high (12%). On SiC those of a C adatom over a second-layer C, which may not be the measured centre, were 2.01 eV too high (62%). Against 46 measured levels of main-group defects in bulk crystals, placed in the middle of such stacks' channels, HSE06 gave a value for 43, and was 0.13 eV off on average (7% of the gap). That missed our marks, but beat predicting no change between like cases. Against 24 measured levels of transition metals placed likewise, HSE06 was 0.18 eV off on average (13% of the gap). That passed our check. Against 9 measured levels in insulators, which are less surely assigned, HSE06 gave a value for 7, and was 0.54 eV off on average (8% of the insulator's calculated gap), mostly too low. That missed our marks, but beat predicting no change between like cases. Against 36 measured valence offsets at insulators, HSE06 was 0.73 eV off on average (36% of their size), mostly too low. That missed our marks, but beat predicting no change between like cases. HSE06's isotropic hyperfine couplings were a median of 22% from 9 measured ones. That missed our marks, but beat predicting no change between like cases. This stack's HSE06 barrier for holes from Si into amorphous HfO₂, as a mean over its interfaces, is 0.20 eV (8%) under the median of 6 laboratories' measurements, which span 0.6 eV. This stack's HSE06 barrier for electrons from the valence edge of Si into amorphous HfO₂, as a mean over its interfaces, is 0.07 eV (2%) under one laboratory's measurement. A 4×4 k-mesh moved r²SCAN's formation energies of seven defects by up to 0.03 eV (about 1%) in a stack on Si that is 12 Å wide, and a Si vacancy's by 0.18 eV (about 5%) in one of 11 Å. The search for forms had one round unless the method says two, and it can miss a lower one, above all in a glass. After one round, a harder search put some charge over 0.1 eV lower in r²SCAN in 18 of 70 random defects, by 0.55 eV on average (19% of those formation energies) and up to 1.3. After two, a third round did so in 8 of 50 others, by 0.47 eV on average (23% of those formation energies) and up to 1.0. A state with fewer than two unpaired electrons had our DFT code's light search for lower electronic states, and its standard one lowered none of 180 such states. In 139 defects, VASP's r²SCAN levels on the same structures differed by 0.02 eV on average (0.8% of the first layer's HSE06 gap).", "notes": ["None of the other charges that were tried gave HSE06 a deep level in that range. This cell can't show a shallow level."], "conventions": "Edges, levels and orbitals count from each functional's own valence edge of Si, where that layer comes nearest to the defect. A formation energy has the Fermi level there, and exchanges atoms with O₂ molecules. Atoms keep their numbers in the clean stack. The near atoms' places count from the defect's centre, with z across the layers. Each is at its periodic image nearest that, so a bond may cross the cell's edge. An IAO charge is an atom's charge in our DFT code's intrinsic atomic orbitals.", "band_edges_eV": {"HSE06": {"Si": {"valence": 0.0, "conduction": 1.13}, "amorphous HfO₂": {"valence": -2.86, "conduction": 2.69}}, "HISS": {"Si": {"valence": 0.0, "conduction": 1.41}, "amorphous HfO₂": {"valence": -3.22, "conduction": 3.13}}, "TASK": {"Si": {"valence": 0.0, "conduction": 1.0}, "amorphous HfO₂": {"valence": -2.61, "conduction": 2.71}}, "r²SCAN": {"Si": {"valence": 0.0, "conduction": 0.76}, "amorphous HfO₂": {"valence": -2.34, "conduction": 2.11}}, "G₀W₀ from HSE06, in the bulk crystal, on HSE06's scale, with no like correction to the defect's levels": {"known_error": "G₀W₀'s edges aren't shown to be better than the hybrids'. It has no vertex terms or vibrations, its gap of Si is 1.41 eV, or 26% over the 1.12 measured at room temperature, and a start from r²SCAN made seven crystals' gaps 6 to 15% narrower.", "Si": {"valence": -0.55, "conduction": 0.86}}}, "lowest held charges as the Fermi level rises through the gap of Si": {"HSE06": ["0"], "HISS": ["0"], "TASK": ["0"], "r²SCAN": ["0"]}, "charge_states": [{"charge": "0", "formation_energy_eV": {"HSE06": -3.93, "HISS": -4.29, "r²SCAN": -4.1}, "in_HSE06": {"net_spin_moment_mu_B": 0, "atoms": [{"atom": "O238", "bonds_angstrom": {"Si8": 1.612, "Si16": 1.657}, "bond_angles_degrees": [140.1], "iao_charge": -0.89}, {"atom": "Si8", "bonds_angstrom": {"O238": 1.612, "O126": 1.621, "O116": 1.7, "Si15": 2.337}, "bond_angles_degrees": [94.5, 106.3, 107.1, 112.9, 117.0, 118.3], "iao_charge": 1.41, "iao_charge_in_the_clean_stack": 1.04}, {"atom": "Si16", "bonds_angstrom": {"O238": 1.657, "Si1": 2.353, "Si19": 2.362, "Si22": 2.382}, "bond_angles_degrees": [97.8, 105.1, 106.1, 111.8, 114.8, 120.8], "iao_charge": 0.47, "iao_charge_in_the_clean_stack": -0.18}], "new_bonds_angstrom": {"Si8–O238": 1.61, "Si16–O238": 1.66, "O126–Hf147": 2.48, "Hf179–O181": 2.5}, "broken_bonds_angstrom": {"Si8–Si16": 3.07}, "largest_move_of_a_host_atom_angstrom": {"within 5 Å": 0.79, "beyond": 0.32}, "included_correction_for_periodic_images_eV": -0.02, "near_atoms_angstrom": {"O238": [0.0, 0.0, 0.0], "Si8": [-1.46, -0.56, -0.4], "Si16": [0.74, 0.89, 1.19], "O116": [-2.41, 0.81, -0.76], "O126": [-1.51, -1.14, -1.91], "Si1": [2.38, 1.91, -0.15], "Si15": [-2.18, -1.93, 1.35], "O119": [1.87, 2.2, -1.64], "Si19": [1.93, -0.49, 2.7], "Si22": [-0.74, 2.2, 2.52], "O121": [1.44, -2.91, -1.28], "O117": [3.53, 0.77, -0.4], "Hf153": [-2.25, 0.43, -3.14], "Si5": [-3.43, 2.02, -0.19], "Si3": [2.11, -3.42, 0.09], "Si11": [3.29, -1.88, 1.41], "O230": [0.51, 0.9, -3.99]}}, "change of HSE06's formation energy in a cell of twice the area, eV": -0.11, "higher_forms_without_the_electronic_search": {"r²SCAN": [{"eV_higher": 0.42, "net_spin_moment_mu_B": 0, "new_bonds_angstrom": {"Si8–O238": 1.6, "Si15–O238": 1.63}, "broken_bonds_angstrom": {"Si8–Si15": 3.13}}, {"eV_higher": 0.88, "net_spin_moment_mu_B": 0, "new_bonds_angstrom": {"Si1–O238": 1.65, "Si8–O238": 1.63, "Si9–Si16": 2.49, "O126–Hf147": 2.39}, "broken_bonds_angstrom": {"Si1–Si9": 3.71, "Si8–Si16": 4.08, "O123–Hf211": 3.16}}, {"eV_higher": 1.35, "net_spin_moment_mu_B": 0, "new_bonds_angstrom": {"Si1–Hf213": 2.92, "Si8–O238": 1.61, "Si16–O119": 1.62, "Si16–O238": 1.64, "O126–Hf147": 2.37, "Hf179–O181": 2.47}, "broken_bonds_angstrom": {"Si1–Si16": 2.99, "Si8–Si16": 3.01, "O119–Hf213": 4.07}}]}}], "to_add_to_HSE06's_formation_energies_eV": {"with O from amorphous HfO₂ that is in equilibrium with the element Hf": 5.2}, "charges_tried_and_not_held": {"HSE06": {"+1": "a hole lay in the stack's own filled states, wholly or in part"}, "r²SCAN": {"+2": "a hole lay in the stack's own filled states, wholly or in part", "+1": "a hole lay in the stack's own filled states, wholly or in part", "−1": "an electron lay in the stack's own empty states, wholly or in part", "−2": "an electron lay in the stack's own empty states, wholly or in part"}}, "agreement_of_the_functionals": {"formation_energies_of_one_sign": "1 of 1"}, "run_times": ["r²SCAN relaxation in our DFT code, 13 runs (237 to 238 atoms): 120 to 2,228 s each on 16 vCPUs (AMD EPYC, AMD EPYC 9755, Intel Xeon).", "search of the defect's forms with the learned potential PET-MAD, 2 runs (238 atoms): 503 to 592 s each on 16 vCPUs (AMD EPYC).", "r²SCAN single point with a search for lower states in our DFT code, 2 runs (237 to 238 atoms): 243 to 548 s each on 16 vCPUs (AMD EPYC, Intel Xeon).", "r²SCAN rough single points on the proposed forms in our DFT code, 5 runs (238 atoms): 37 to 302 s each on 16 vCPUs (AMD EPYC, Intel Xeon, Intel Xeon 6975P-C).", "relaxations with a learned potential, and not DFT, 2 runs (238 atoms): 7 to 11 s each on one shared H100.", "HSE06 relaxation in our DFT code, 2 runs (237 to 238 atoms): 712 to 785 s each on 16 vCPUs (AMD EPYC, Intel Xeon).", "HSE06 single point with a search for lower states in our DFT code, 2 runs (237 to 238 atoms): 1,194 to 1,447 s each on 32 vCPUs (AMD EPYC).", "HSE06 relaxation in our DFT code (238 atoms): 1,858 s on 32 vCPUs (Intel Xeon).", "HISS single point with a search for lower states in our DFT code, 2 runs (237 to 238 atoms): 1,365 to 1,469 s each on 32 vCPUs (AMD EPYC).", "TASK single point with a search for lower states in our DFT code, 2 runs (237 to 238 atoms): 240 to 515 s each on 16 vCPUs (AMD EPYC, Intel Xeon).", "HSE06 relaxation in our DFT code (474 atoms): 61 s on one H200.", "HSE06 relaxation in our DFT code (475 atoms): 72 s on one H100."]}